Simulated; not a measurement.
{"formula": "SrMg2Pt", "space_group": "Cmcm", "property": "vacancy", "of": {"defect": "Sr vacancy", "charge": 0}, "method": {"name": "r²SCAN supercell, relaxed in a fixed cell", "program": "dft", "known_error": "In 25 pure metals the vacancy's energy was 0.3 eV from the measured one on average and up to 1.1 eV off; no alloy or metallic compound was checked, and of magnetic compounds only two oxides, whose O vacancies were 0.3 and 0.9 eV too high."}, "notes": ["It is in a supercell of 48 atoms that repeats every 11.3 Å.", "In the compound the chemical potential of Sr is at most its element's, and wherever it is lower, the vacancy costs less by as much.", "The values leave out spin–orbit coupling."], "values": {"formation_energy_with_its_atom_put_in_its_element_eV": 2.31, "the_same_with_no_atom_moved_eV": 2.51, "element_as": "fcc Sr (space group Fm-3m, ferromagnetic in r²SCAN, unlike the real metal; the moments lower that metal by about 8 meV per Sr atom)", "change_of_net_moment_muB": 0.0}, "structure": {"cell": {"a": 4.338, "b": 11.295, "c": 8.131}, "sites": [["Sr", "4c", 0, 0.0515, 0.25], ["Mg", "8f", 0, 0.3297, 0.0617], ["Pt", "4c", 0, 0.7691, 0.25]], "relaxed_in": "r²SCAN", "starting_structure": "a calculated one from the Materials Cloud three-dimensional crystals database, as copied in the data set Massive Atomic Diversity"}, "ground_state": {"method": "r²SCAN", "program": "dft", "energy_above_hull_meV_per_atom": 0, "magnetic_order": "none"}, "notes_on_the_results": {"notes": ["Relaxing moves the nearest atoms: 3 Pt by 0.14 Å outwards on average; 10 Mg by 0.03 to 0.20 Å inwards.", "A learned potential (PET-OMat) gave DFT its first guess, and found no other low minimum by pushing the atoms around this vacancy."]}, "run_times": {"this_property": ["The learned potential PET-OMat, relaxations of a supercell with a vacancy (47 atoms, 1 defect position): 25 s on 16 vCPUs (AMD EPYC).", "r²SCAN relaxation in a fixed cell, 2 runs (16 k-points, 4 steps): 25 s (48 atoms) and 27 s (47 atoms) on 16 vCPUs (AMD EPYC).", "r²SCAN single point, 5 runs: from 10 s (8 atoms, 750 k-points) to 88 s (47 atoms, 5×5×5 k-mesh) on 16 vCPUs (AMD EPYC), summing to 4.0 min.", "r²SCAN single point (8 atoms, 96 k-points): 6 s on 4 vCPUs (AMD EPYC).", "Together these used 84 vCPU-minutes.", "Its runs, timed or not, include those on the perfect crystal, but not any shared ones behind its element's energy."]}}